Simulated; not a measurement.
{"material": "In₀.₂₅Al₀.₇₅P/Ge on GaAs(110)", "family": "junctions between semiconductors of different families", "design": {"substrate": "GaAs", "face": "110", "first": "In0.25Al0.75P", "second": "Ge"}, "junction": "In₀.₂₅Al₀.₇₅P/Ge on GaAs(110)", "substrate": "GaAs", "face": "110", "method": "VASP. Each layer is strained to the substrate's lattice and relaxed in r²SCAN+rVV10. Its band edges are HSE06's, plus the shift that spin–orbit coupling gives the valence edge in r²SCAN. A superlattice of the two, relaxed in r²SCAN, lines them up. An alloy's conduction edge is the centre of its lowest unfolded valley. Its valence edge comes from the centre of its cell's three top levels, split again by the standard three-band formula, with its parents' calculated splitting under this strain and the cell's own strength of spin–orbit coupling.", "check_against_measurements": {"summary": "Against 14 measured junctions between families, the barrier for holes missed by 0.38 eV on average and by up to 0.75. Ten have germanium or its tin alloy as one side, six of them from one laboratory, and all ten steps came out too large in size. Only two join a III–V to a II–VI, and both came out about 0.2 eV too small. The other two, with silicon and copper chloride, came out 0.6 eV too small, and silicon-rich layers were left out of these rules after that was seen. Ten were measured on (001), where the offset depends on the interface's make-up, and all were calculated on (110). Barriers for electrons missed by 0.34 on average, their changes were no better than predicting none, and the gaps weren't scored.", "properties": {"barrier for holes": {"bar": "missed, with values 0.38 eV off on average against a bar of 0.34, though its error in a change is 0.17 where predicting no change has 0.49", "least_change_taken_as_resolved": "0.65 eV"}}, "failed": {"barrier for electrons": "an error in a change of 0.34 eV, against a bar of 0.17 and 0.33 for predicting no change"}}, "limits": "The atoms are at rest and the interfaces abrupt. Each layer is taken as coherent and uniform, whether or not it could be grown so. This method's gaps are mostly too small, by up to about 0.3 eV in cubic III–V compounds, 0.5 in cubic II–VI ones and 0.9 in ZnO, so it can close a narrow gap that is really open. Real interfaces between families mix and dope each other, which is left out. Against the centre of the top levels in cells of 256 atoms, in r²SCAN without spin–orbit coupling, an alloy's valence edge was mostly within 0.04 eV, but up to 0.12 too low in alloys of very unlike anions, whose highest, partly localised level lay up to 0.18 above it. The small cell also mixes the valleys, so the conduction edge can lie 0.3 eV above the cell's lowest level, and is then uncertain by about 0.1.", "definition": "A barrier is the step in energy that a carrier meets in passing from the first layer into the second, as the mean of the superlattice's two interfaces. For electrons it is the second layer's conduction edge less the first's, and for holes the first layer's valence edge less the second's.", "barriers_eV": {"HSE06": {"electrons": 0.041, "holes": -1.395}, "HSE06 with spin–orbit coupling": {"electrons": 0.041, "holes": -1.484}}, "alignment_as_calculated": "of type II, with electrons in the first layer and holes in the second, whose edges lie 0.67 eV apart, though its smaller barrier is near enough to zero for the method's error to change the type", "first_layer": {"material": "In0.25Al0.75P", "cell": "one special quasirandom structure of 32 atoms", "unstrained_a_by_Vegards_law_A": 5.569, "mean_strain_in_plane_percent": 1.47, "strain_along_growth_axis_percent": -1.01, "mean_tensile_stress_in_plane_GPa": 2.7, "mean_bond_lengths_A": {"Al–P": 2.393, "In–P": 2.537}, "band_gap_eV": {"HSE06": 2.16, "HSE06 with spin–orbit coupling": 2.154}, "HSE06_valleys_above_conduction_edge_eV": {"X": [0.03, 0.01, 0.0], "Δ": [0.16, 0.15, 0.13], "L": [0.71, 0.72, 0.9, 0.91], "Γ": [0.83]}, "splitting_of_top_two_valence_bands_from_its_parents_under_this_strain_eV": 0.146, "small_cells_own_highest_level_above_the_valence_edge_eV": 0.009, "structure_before_relaxing": {"cell_A": [[7.992, 0.0, 0.0], [0.0, 11.302, 0.0], [0.0, 0.0, 7.807]], "symbols": ["In", "P", "In", "P", "Al", "P", "Al", "P", "Al", "P", "In", "P", "Al", "P", "Al", "P", "Al", "P", "In", "P", "Al", "P", "Al", "P", "Al", "P", "Al", "P", "Al", "P", "Al", "P"], "positions_A": [[0.0, 0.0, 0.976], [0.0, 1.413, 2.928], [1.998, 2.826, 2.928], [1.998, 4.238, 0.976], [0.0, 0.0, 4.879], [0.0, 1.413, 6.831], [1.998, 2.826, 6.831], [1.998, 4.238, 4.879], [0.0, 5.651, 0.976], [0.0, 7.064, 2.928], [1.998, 8.476, 2.928], [1.998, 9.889, 0.976], [0.0, 5.651, 4.879], [0.0, 7.064, 6.831], [1.998, 8.476, 6.831], [1.998, 9.889, 4.879], [3.996, 0.0, 0.976], [3.996, 1.413, 2.928], [5.994, 2.826, 2.928], [5.994, 4.238, 0.976], [3.996, 0.0, 4.879], [3.996, 1.413, 6.831], [5.994, 2.826, 6.831], [5.994, 4.238, 4.879], [3.996, 5.651, 0.976], [3.996, 7.064, 2.928], [5.994, 8.476, 2.928], [5.994, 9.889, 0.976], [3.996, 5.651, 4.879], [3.996, 7.064, 6.831], [5.994, 8.476, 6.831], [5.994, 9.889, 4.879]]}, "structure_after_relaxing": {"cell_A": [[7.992, 0.0, 0.0], [0.0, 11.302, 0.0], [0.0, 0.0, 7.797]], "symbols": ["In", "P", "In", "P", "Al", "P", "Al", "P", "Al", "P", "In", "P", "Al", "P", "Al", "P", "Al", "P", "In", "P", "Al", "P", "Al", "P", "Al", "P", "Al", "P", "Al", "P", "Al", "P"], "positions_A": [[-0.019, -0.046, 0.92], [-0.001, 1.33, 3.018], [2.019, 2.836, 2.936], [1.999, 4.337, 0.881], [-0.015, -0.027, 4.928], [-0.007, 1.535, 6.726], [2.013, 2.857, 6.807], [2.006, 4.358, 4.966], [-0.015, 5.669, 0.93], [-0.099, 6.989, 2.924], [2.013, 8.434, 2.947], [2.099, 9.872, 0.87], [-0.016, 5.673, 4.917], [0.001, 7.118, 6.822], [2.013, 8.451, 6.804], [1.995, 9.962, 4.984], [4.013, -0.038, 0.925], [3.997, 1.243, 2.92], [5.974, 2.836, 2.937], [5.993, 4.314, 0.868], [4.01, -0.033, 4.92], [4.008, 1.447, 6.821], [5.982, 2.846, 6.808], [5.984, 4.335, 4.98], [4.011, 5.666, 0.926], [4.095, 6.964, 2.932], [5.978, 8.436, 2.943], [5.892, 9.784, 0.966], [4.01, 5.665, 4.914], [3.994, 7.095, 6.807], [5.978, 8.445, 6.807], [5.994, 9.874, 4.889]]}}, "second_layer": {"material": "Ge", "cell": "four atoms", "unstrained_a_by_Vegards_law_A": 5.65, "mean_strain_in_plane_percent": 0.02, "strain_along_growth_axis_percent": 0.04, "mean_tensile_stress_in_plane_GPa": -0.0, "mean_bond_lengths_A": {"Ge–Ge": 2.447}, "band_gap_eV": {"HSE06": 0.806, "HSE06 with spin–orbit coupling": 0.711}, "HSE06_valleys_above_conduction_edge_eV": {"L": [0.0, 0.0, -0.0, -0.0], "Γ": [0.08], "Δ": [0.24, 0.24, 0.24], "X": [0.44, 0.44, 0.44]}, "r2SCAN_splitting_of_top_two_valence_bands_eV": 0.002, "structure_before_relaxing": {"cell_A": [[3.996, 0.0, 0.0], [0.0, 5.651, 0.0], [0.0, 0.0, 3.995]], "symbols": ["Ge", "Ge", "Ge", "Ge"], "positions_A": [[0.0, 0.0, 0.999], [0.0, 1.413, 2.996], [1.998, 2.826, 2.996], [1.998, 4.238, 0.999]]}, "structure_after_relaxing": {"cell_A": [[3.996, 0.0, 0.0], [0.0, 5.651, 0.0], [0.0, 0.0, 3.997]], "symbols": ["Ge", "Ge", "Ge", "Ge"], "positions_A": [[0.0, 0.0, 0.999], [-0.0, 1.413, 2.998], [1.998, 2.826, 2.998], [1.998, 4.238, 0.999]]}}, "superlattice_before_relaxing": {"cell_A": [[7.992, 0.0, 0.0], [0.0, 11.302, 0.0], [0.0, 0.0, 31.58]], "symbols": ["In", "P", "In", "P", "Al", "P", "Al", "P", "Al", "P", "In", "P", "Al", "P", "Al", "P", "Al", "P", "In", "P", "Al", "P", "Al", "P", "Al", "P", "Al", "P", "Al", "P", "Al", "P", "In", "P", "In", "P", "Al", "P", "Al", "P", "Al", "P", "In", "P", "Al", "P", "Al", "P", "Al", "P", "In", "P", "Al", "P", "Al", "P", "Al", "P", "Al", "P", "Al", "P", "Al", "P", "Ge", "Ge", "Ge", "Ge", "Ge", "Ge", "Ge", "Ge", "Ge", "Ge", "Ge", "Ge", "Ge", "Ge", "Ge", "Ge", "Ge", "Ge", "Ge", "Ge", "Ge", "Ge", "Ge", "Ge", "Ge", "Ge", "Ge", "Ge", "Ge", "Ge", "Ge", "Ge", "Ge", "Ge", "Ge", "Ge", "Ge", "Ge", "Ge", "Ge", "Ge", "Ge", "Ge", "Ge", "Ge", "Ge", "Ge", "Ge", "Ge", "Ge", "Ge", "Ge", "Ge", "Ge", "Ge", "Ge", "Ge", "Ge", "Ge", "Ge", "Ge", "Ge", "Ge", "Ge"], "positions_A": [[7.973, 11.256, 0.92], [7.991, 1.33, 3.018], [2.019, 2.836, 2.936], [1.999, 4.337, 0.881], [7.976, 11.275, 4.928], [7.985, 1.535, 6.726], [2.013, 2.857, 6.807], [2.006, 4.358, 4.966], [7.977, 5.669, 0.93], [7.893, 6.989, 2.924], [2.013, 8.434, 2.947], [2.099, 9.872, 0.87], [7.976, 5.673, 4.917], [0.001, 7.118, 6.822], [2.013, 8.451, 6.804], [1.995, 9.962, 4.984], [4.013, 11.264, 0.925], [3.997, 1.243, 2.92], [5.974, 2.836, 2.937], [5.993, 4.314, 0.868], [4.01, 11.269, 4.92], [4.008, 1.447, 6.821], [5.982, 2.846, 6.808], [5.984, 4.335, 4.98], [4.011, 5.666, 0.926], [4.095, 6.964, 2.932], [5.978, 8.436, 2.943], [5.892, 9.784, 0.966], [4.01, 5.665, 4.914], [3.994, 7.095, 6.807], [5.978, 8.445, 6.807], [5.994, 9.874, 4.889], [7.973, 11.256, 8.716], [7.991, 1.33, 10.815], [2.019, 2.836, 10.732], [1.999, 4.337, 8.677], [7.976, 11.275, 12.724], [7.985, 1.535, 14.523], [2.013, 2.857, 14.604], [2.006, 4.358, 12.762], [7.977, 5.669, 8.726], [7.893, 6.989, 10.721], [2.013, 8.434, 10.743], [2.099, 9.872, 8.667], [7.976, 5.673, 12.713], [0.001, 7.118, 14.618], [2.013, 8.451, 14.6], [1.995, 9.962, 12.78], [4.013, 11.264, 8.721], [3.997, 1.243, 10.717], [5.974, 2.836, 10.734], [5.993, 4.314, 8.665], [4.01, 11.269, 12.717], [4.008, 1.447, 14.617], [5.982, 2.846, 14.605], [5.984, 4.335, 12.777], [4.011, 5.666, 8.723], [4.095, 6.964, 10.728], [5.978, 8.436, 10.74], [5.892, 9.784, 8.763], [4.01, 5.665, 12.711], [3.994, 7.095, 14.603], [5.978, 8.445, 14.604], [5.994, 9.874, 12.686], [0.0, 0.0, 16.592], [0.0, 1.413, 18.591], [1.998, 2.826, 18.591], [1.998, 4.238, 16.592], [0.0, 0.0, 20.589], [0.0, 1.413, 22.588], [1.998, 2.826, 22.588], [1.998, 4.238, 20.589], [0.0, 0.0, 24.586], [0.0, 1.413, 26.584], [1.998, 2.826, 26.584], [1.998, 4.238, 24.586], [0.0, 0.0, 28.583], [0.0, 1.413, 30.581], [1.998, 2.826, 30.581], [1.998, 4.238, 28.583], [0.0, 5.651, 16.592], [0.0, 7.064, 18.591], [1.998, 8.477, 18.591], [1.998, 9.889, 16.592], [0.0, 5.651, 20.589], [0.0, 7.064, 22.588], [1.998, 8.477, 22.588], [1.998, 9.889, 20.589], [0.0, 5.651, 24.586], [0.0, 7.064, 26.584], [1.998, 8.477, 26.584], [1.998, 9.889, 24.586], [0.0, 5.651, 28.583], [0.0, 7.064, 30.581], [1.998, 8.477, 30.581], [1.998, 9.889, 28.583], [3.996, 0.0, 16.592], [3.996, 1.413, 18.591], [5.994, 2.826, 18.591], [5.994, 4.238, 16.592], [3.996, 0.0, 20.589], [3.996, 1.413, 22.588], [5.994, 2.826, 22.588], [5.994, 4.238, 20.589], [3.996, 0.0, 24.586], [3.996, 1.413, 26.584], [5.994, 2.826, 26.584], [5.994, 4.238, 24.586], [3.996, 0.0, 28.583], [3.996, 1.413, 30.581], [5.994, 2.826, 30.581], [5.994, 4.238, 28.583], [3.996, 5.651, 16.592], [3.996, 7.064, 18.591], [5.994, 8.477, 18.591], [5.994, 9.889, 16.592], [3.996, 5.651, 20.589], [3.996, 7.064, 22.588], [5.994, 8.477, 22.588], [5.994, 9.889, 20.589], [3.996, 5.651, 24.586], [3.996, 7.064, 26.584], [5.994, 8.477, 26.584], [5.994, 9.889, 24.586], [3.996, 5.651, 28.583], [3.996, 7.064, 30.581], [5.994, 8.477, 30.581], [5.994, 9.889, 28.583]]}, "superlattice_after_relaxing": {"cell_A": [[7.992, 0.0, 0.0], [0.0, 11.302, 0.0], [0.0, 0.0, 31.58]], "symbols": ["In", "P", "In", "P", "Al", "P", "Al", "P", "Al", "P", "In", "P", "Al", "P", "Al", "P", "Al", "P", "In", "P", "Al", "P", "Al", "P", "Al", "P", "Al", "P", "Al", "P", "Al", "P", "In", "P", "In", "P", "Al", "P", "Al", "P", "Al", "P", "In", "P", "Al", "P", "Al", "P", "Al", "P", "In", "P", "Al", "P", "Al", "P", "Al", "P", "Al", "P", "Al", "P", "Al", "P", "Ge", "Ge", "Ge", "Ge", "Ge", "Ge", "Ge", "Ge", "Ge", "Ge", "Ge", "Ge", "Ge", "Ge", "Ge", "Ge", "Ge", "Ge", "Ge", "Ge", "Ge", "Ge", "Ge", "Ge", "Ge", "Ge", "Ge", "Ge", "Ge", "Ge", "Ge", "Ge", "Ge", "Ge", "Ge", "Ge", "Ge", "Ge", "Ge", "Ge", "Ge", "Ge", "Ge", "Ge", "Ge", "Ge", "Ge", "Ge", "Ge", "Ge", "Ge", "Ge", "Ge", "Ge", "Ge", "Ge", "Ge", "Ge", "Ge", "Ge", "Ge", "Ge", "Ge", "Ge"], "positions_A": [[7.962, 11.2, 0.926], [7.991, 1.209, 3.07], [2.015, 2.706, 2.952], [1.999, 4.264, 0.925], [7.977, 11.155, 4.97], [7.984, 1.412, 6.771], [2.011, 2.736, 6.824], [2.005, 4.237, 4.983], [7.976, 5.584, 0.99], [7.892, 6.872, 2.989], [2.009, 8.315, 2.947], [2.085, 9.795, 0.884], [7.975, 5.549, 4.963], [-0.0, 7.002, 6.853], [2.011, 8.333, 6.818], [1.994, 9.839, 4.994], [4.02, 11.159, 0.989], [3.995, 1.125, 2.982], [5.976, 2.706, 2.945], [5.994, 4.237, 0.895], [4.008, 11.147, 4.966], [4.006, 1.331, 6.853], [5.981, 2.723, 6.824], [5.983, 4.212, 4.993], [4.012, 5.583, 0.982], [4.094, 6.851, 2.993], [5.979, 8.306, 2.975], [5.904, 9.696, 1.022], [4.008, 5.542, 4.961], [3.994, 6.979, 6.843], [5.978, 8.327, 6.82], [5.993, 9.759, 4.908], [7.971, 11.143, 8.768], [7.991, 1.226, 10.872], [2.02, 2.726, 10.738], [1.998, 4.222, 8.685], [7.975, 11.132, 12.757], [7.986, 1.355, 14.601], [1.997, 2.725, 14.594], [2.001, 4.245, 12.771], [7.976, 5.549, 8.746], [7.891, 6.868, 10.735], [2.014, 8.306, 10.745], [2.097, 9.757, 8.679], [7.974, 5.548, 12.722], [-0.001, 7.032, 14.596], [1.996, 8.385, 14.631], [1.997, 9.838, 12.772], [4.011, 11.147, 8.742], [3.996, 1.133, 10.73], [5.971, 2.726, 10.745], [5.993, 4.197, 8.674], [4.01, 11.132, 12.708], [4.001, 1.358, 14.563], [5.994, 2.719, 14.626], [5.989, 4.213, 12.798], [4.01, 5.544, 8.749], [4.096, 6.835, 10.757], [5.975, 8.307, 10.725], [5.89, 9.67, 8.767], [4.011, 5.544, 12.749], [3.996, 7.04, 14.609], [5.995, 8.387, 14.586], [5.993, 9.752, 12.639], [0.001, 0.069, 16.596], [-0.0, 1.55, 18.556], [1.999, 2.967, 18.586], [1.999, 4.271, 16.527], [0.0, 0.124, 20.549], [-0.0, 1.54, 22.546], [1.999, 2.953, 22.581], [1.999, 4.364, 20.586], [0.0, 0.125, 24.539], [0.0, 1.53, 26.533], [1.997, 2.944, 26.575], [2.0, 4.366, 24.581], [0.003, 0.144, 28.541], [-0.006, 1.558, 30.524], [2.027, 2.923, 30.547], [2.007, 4.372, 28.565], [0.002, 5.707, 16.575], [0.002, 7.194, 18.541], [2.0, 8.616, 18.588], [1.997, 9.941, 16.545], [0.0, 5.779, 20.55], [0.001, 7.189, 22.557], [2.0, 8.601, 22.581], [1.998, 10.012, 20.588], [0.001, 5.781, 24.562], [0.003, 7.192, 26.566], [1.996, 8.615, 26.575], [1.998, 10.018, 24.572], [0.004, 5.789, 28.571], [0.004, 7.115, 30.626], [2.017, 8.51, 30.506], [2.003, 10.028, 28.577], [3.995, 0.069, 16.572], [3.997, 1.547, 18.545], [5.994, 2.968, 18.593], [5.993, 4.278, 16.54], [3.997, 0.123, 20.548], [3.998, 1.538, 22.555], [5.994, 2.954, 22.581], [5.994, 4.365, 20.589], [3.998, 0.126, 24.559], [3.998, 1.535, 26.562], [5.998, 2.947, 26.569], [5.994, 4.366, 24.577], [3.995, 0.151, 28.581], [4.008, 1.458, 30.654], [5.968, 2.928, 30.511], [5.988, 4.385, 28.548], [3.994, 5.709, 16.581], [3.995, 7.193, 18.546], [5.993, 8.615, 18.566], [5.995, 9.943, 16.513], [3.997, 5.777, 20.55], [3.997, 7.188, 22.552], [5.994, 8.602, 22.58], [5.995, 10.008, 20.577], [3.998, 5.783, 24.555], [3.996, 7.206, 26.546], [5.998, 8.614, 26.599], [5.996, 10.014, 24.583], [3.994, 5.79, 28.53], [3.995, 7.081, 30.592], [5.977, 8.506, 30.557], [5.991, 10.03, 28.614]]}, "run_times": ["r²SCAN+rVV10 relaxation of a strained layer in VASP, 2 runs (4 to 32 atoms): 121 to 1,008 s each on 16 vCPUs (AMD EPYC).", "r²SCAN and HSE06 levels of a strained layer in VASP, 2 runs (4 to 32 atoms): 413 to 457 s each on 16 vCPUs (AMD EPYC, Intel Xeon).", "r²SCAN levels of a strained layer, without and with spin–orbit coupling, in VASP, 2 runs (4 to 32 atoms): 45 to 298 s each on 16 vCPUs (AMD EPYC, Intel Xeon).", "r²SCAN relaxation of the superlattice in VASP (128 atoms): 2,560 s on 60 vCPUs (AMD EPYC)."]}